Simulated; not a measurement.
{"formula": "Si3N4", "space_group": "P6_3/m", "property": "a dopant's or impurity's charge states, levels and formation energy", "of": {"defect": "interstitial P"}, "series": ["Guests between the atoms in Si3N4 (P6_3/m)", "P between the atoms in different crystals"], "results": {"r²SCAN": {"method": {"name": "r²SCAN supercell at one k-point, searched from several starting structures in PBEsol, corrected for its size, and set against HSE06's band edges, with the energies of the states that are stable or nearly so from a larger supercell of 168 atoms", "program": "VASP 6.6.1 for the supercells and the alignment of the band edges, and our DFT code for the host's permittivities, gap in HSE06 and competing phases, with our own scripts for the search, the relaxations and the size correction", "known_error": "As it's run here, against 10 measured levels of interstitials (all in Si or Ge), this method was 0.08 eV off on average, or 7% of the gap (18% at worst), where guessing mid-gap is 27% off. Any that it didn't find in the gap (2) count as at its edge. That passed our mark. The tests of the method as it's run here weren't blind: the calculation, and our rules for which values count, were refined after results on those cases had been seen, though nothing was fitted to them. Formation energies were checked only for 8 interstitial 3d metals in Si, and were 0.43 eV (16%) from measured ones on average, and mostly too low.", "formation_energies": "They are VASP's, all shifted by under 0.01 eV, which is our DFT code's difference from it on single points at a charge of 0, each with its own elements. That is because VASP's PAW files here are lighter."}, "values": {"host_band_gap_in_HSE06_eV": 5.77, "stable_charges": [2, 1, 0, -1, -3], "further_charges_may_be_stable": true, "transition_levels": [{"charges": "+2/+1", "above_valence_band_eV": 1.59, "below_conduction_band_eV": 4.17}, {"charges": "+1/0", "above_valence_band_eV": 2.49, "below_conduction_band_eV": 3.28}, {"charges": "0/-1", "above_valence_band_eV": 3.21, "below_conduction_band_eV": 2.56}, {"charges": "-1/-3", "above_valence_band_eV": 4.27, "below_conduction_band_eV": 1.5}], "formation_energy_with_fermi_level_at_valence_band_top_eV": {"+3": 1.94, "+2": 1.89, "+1": 3.49, "0": 5.98, "-1": 9.19, "-2": 13.56, "-3": 17.73}, "formation_energy_with_fermi_level_in_mid_gap_eV": 5.98, "growth_for_these_energies": {"favours_the_defect": "most", "chemical_potentials_from_elements_at_0_K_eV": {"P": 0.0}, "in_equilibrium_with": ["elemental P"]}, "unpaired_electrons": {"+2": 1, "+1": 2, "0": 1, "-1": 0, "-3": 0}, "capture_of_a_carrier": {"charge_before": -1, "captures": "hole", "zero_phonon_line_eV": 3.21, "relaxation_energy_eV": 0.78, "mean_phonon_energy_meV": 74, "huang_rhys_factor": 10.5, "classical_barrier_to_nonradiative_capture_eV": 1.9, "emission_peak_if_radiative_eV": 2.43, "emission_width_at_300_K_eV": 0.6}}, "bader_charges": {"method": "Bader's partition of r²SCAN's density in our DFT code, on VASP's structures and spins, in units of e. They are usually much smaller than formal charges.", "by_the_cell's_charge": {"+2": {"guest": 0.99, "nearest_neighbours": [{"element": "N", "count": 2, "mean_charge": -2.24, "in_the_perfect_crystal": -2.41}]}, "+1": {"guest": 0.46, "nearest_neighbours": [{"element": "N", "count": 1, "mean_charge": -2.3, "in_the_perfect_crystal": -2.41}]}, "0": {"guest": -0.13, "nearest_neighbours": [{"element": "Si", "count": 1, "mean_charge": 3.15, "in_the_perfect_crystal": 3.22}, {"element": "N", "count": 1, "mean_charge": -2.31, "in_the_perfect_crystal": -2.41}]}, "−1": {"guest": -0.73, "nearest_neighbours": [{"element": "Si", "count": 1, "mean_charge": 3.12, "in_the_perfect_crystal": 3.22}, {"element": "N", "count": 1, "mean_charge": -2.33, "in_the_perfect_crystal": -2.41}]}, "−3": {"guest": -1.87, "nearest_neighbours": [{"element": "Si", "count": 4, "mean_charge": 3.05, "in_the_perfect_crystal": 3.22}, {"element": "N", "count": 3, "mean_charge": -2.37, "in_the_perfect_crystal": -2.41}]}}}, "second_code": {"method": "Our DFT code repeated the stable states in r²SCAN as single points on VASP's structures and spins, with its own PAW files and its own energies of the elements. It then searched each for a lower electronic state, with the spin free and the atoms held. The structures, the band edges, any change in a larger supercell and any hydrogen-like estimate are taken from the first calculation, so those aren't checked.", "levels_above_valence_band": {"(+2/+1)": {"VASP_eV": 1.59, "dft_eV": 1.62, "difference_as_percent_of_the_gap": 0.5}, "(+1/0)": {"VASP_eV": 2.49, "dft_eV": 2.49, "difference_as_percent_of_the_gap": 0.0}, "(0/−1)": {"VASP_eV": 3.21, "dft_eV": 3.18, "difference_as_percent_of_the_gap": -0.4}, "(−1/−3)": {"VASP_eV": 4.27, "dft_eV": 4.27, "difference_as_percent_of_the_gap": -0.1}}, "formation_energy_from_the_elements_in_mid_gap": {"VASP_eV": 5.98, "dft_eV": 5.98, "difference_as_percent": 0.0}, "search_by_charge": {"+2": "It found no state more than 0.05 eV lower.", "+1": "It found no state more than 0.05 eV lower.", "0": "It found no state more than 0.05 eV lower.", "−1": "It found no state more than 0.05 eV lower.", "−3": "It found no state more than 0.05 eV lower."}}, "g0w0": {"method": "Our DFT code ran G₀W₀ from r²SCAN, without spin–orbit coupling, on the host's own cell, with a k-mesh of 5×2×2, and on the defect's closed shells, with the supercell's 84 sites and one k-point. A closed shell's quasiparticle gives the level with the atoms held, and our own code corrects that for the cell's size, taking its charge as a point. VASP's energy of the relaxation that follows is added where an electron leaves, and subtracted where one arrives. A level that takes several electrons at once is the mean of its steps. These levels weren't converged in the cell's size or checked against measurements, and a d or f level can depend strongly on the functional from which G₀W₀ starts.", "host's_gap_eV": 6.63, "levels": {"(0/−1)": {"r²SCAN's_level_as_percent_of_HSE06's_gap": 56, "G₀W₀'s_level_above_its_valence_band_eV": 3.5, "as_percent_of_its_gap": 53, "steps": [{"from_charge": -1, "to_charge": 0, "G₀W₀'s_level_with_the_atoms_held_eV": 2.72, "r²SCAN's_relaxation_energy_eV": 0.78, "change_in_a_larger_supercell_eV": -0.01}]}, "(−1/−3)": {"r²SCAN's_level_as_percent_of_HSE06's_gap": 74, "G₀W₀'s_level_above_its_valence_band_eV": 4.66, "as_percent_of_its_gap": 70, "steps": [{"from_charge": -1, "to_charge": -2, "G₀W₀'s_level_with_the_atoms_held_eV": 6.74, "r²SCAN's_relaxation_energy_eV": 1.92, "change_in_a_larger_supercell_eV": 0.04}, {"from_charge": -3, "to_charge": -2, "G₀W₀'s_level_with_the_atoms_held_eV": 3.12, "r²SCAN's_relaxation_energy_eV": 1.17, "change_in_a_larger_supercell_eV": 0.18}]}}}}, "HSE06": {"method": {"name": "HSE06 supercell at one k-point, with the atoms relaxed from where r²SCAN left them after a search in PBEsol, and corrected for its size, with r²SCAN's changes of energy in a larger supercell of 168 atoms", "program": "Our DFT code, after the semilocal runs in VASP 6.6.1, with our own scripts for the search, the relaxations and the size correction", "known_error": "As it's run here, against 9 measured levels of interstitials (all in Si or Ge), this method was 0.13 eV off on average, or 12% of the gap (28% at worst), where guessing mid-gap is 26% off. Any that it didn't find in the gap (2) count as at its edge. That missed our pass mark, since it lacked over a fifth of the levels. It gave no value for 1 more. The tests of the method as it's run here weren't blind: the calculation, and our rules for which values count, were refined after results on those cases had been seen, though nothing was fitted to them."}, "values": {"host_band_gap_eV": 5.77, "stable_charges": [2, 1, 0, -1, -3], "further_charges_may_be_stable": true, "transition_levels": [{"charges": "+2/+1", "above_valence_band_eV": 1.6, "below_conduction_band_eV": 4.16}, {"charges": "+1/0", "above_valence_band_eV": 2.38, "below_conduction_band_eV": 3.39}, {"charges": "0/-1", "above_valence_band_eV": 3.06, "below_conduction_band_eV": 2.71}, {"charges": "-1/-3", "above_valence_band_eV": 4.22, "below_conduction_band_eV": 1.55}], "capture_of_a_carrier": {"charge_before": -1, "captures": "hole", "zero_phonon_line_eV": 3.06, "relaxation_energy_eV": 0.8, "mean_phonon_energy_meV": 78, "huang_rhys_factor": 10.2, "classical_barrier_to_nonradiative_capture_eV": 1.61, "emission_peak_if_radiative_eV": 2.27, "emission_width_at_300_K_eV": 0.62}}}, "DD-RSH-CAM": {"method": {"name": "DD-RSH-CAM supercell at one k-point, with the atoms relaxed from where r²SCAN left them after a search in PBEsol, and corrected for its size, with r²SCAN's changes of energy in a larger supercell of 168 atoms", "program": "Our DFT code, after the semilocal runs in VASP 6.6.1, with our own scripts for the search, the relaxations and the size correction", "known_error": "As it's run here, against 9 measured levels of interstitials (all in Si or Ge), this method was 0.23 eV off on average, or 20% of the gap (54% at worst), and mostly too high, where guessing mid-gap is 26% off. Any that it didn't find in the gap (2) count as at its edge. That missed our pass mark, since it lacked over a fifth of the levels. It gave no value for 1 more. The tests of the method as it's run here weren't blind: the calculation, and our rules for which values count, were refined after results on those cases had been seen, though nothing was fitted to them."}, "values": {"host_band_gap_eV": 6.87, "stable_charges": [3, 2, 1, 0, -1, -3], "further_charges_may_be_stable": true, "transition_levels": [{"charges": "+3/+2", "above_valence_band_eV": 0.42, "below_conduction_band_eV": 6.45}, {"charges": "+2/+1", "above_valence_band_eV": 2.24, "below_conduction_band_eV": 4.63}, {"charges": "+1/0", "above_valence_band_eV": 3.07, "below_conduction_band_eV": 3.8}, {"charges": "0/-1", "above_valence_band_eV": 3.78, "below_conduction_band_eV": 3.1}, {"charges": "-1/-3", "above_valence_band_eV": 4.97, "below_conduction_band_eV": 1.9}], "capture_of_a_carrier": {"charge_before": -1, "captures": "hole", "zero_phonon_line_eV": 3.78, "relaxation_energy_eV": 0.79, "mean_phonon_energy_meV": 81, "huang_rhys_factor": 9.8, "classical_barrier_to_nonradiative_capture_eV": 2.82, "emission_peak_if_radiative_eV": 2.98, "emission_width_at_300_K_eV": 0.62}}}}, "agreement": "The functionals r²SCAN, HSE06 and DD-RSH-CAM agree that this defect can turn positive (a donor level) or negative (an acceptor level), but not on its charges: in r²SCAN and HSE06 it is stable at a charge of +2, +1, 0, −1 and −3; in DD-RSH-CAM at +3, +2, +1, 0, −1 and −3. A level counts here however deep it is, and needn't dope the crystal. Further charges may be stable in each. Of the levels that can be compared, (+2/+1) differs most: r²SCAN, HSE06 and DD-RSH-CAM put it 28%, 28% and 33% of the way up their gaps, and differ by 5% of the gap. These results aren't independent: the hybrids start from r²SCAN's structures and spins, or from each other's, and try no other charge, and r²SCAN takes HSE06's band edges.", "formation_energy_from_the_elements_in_mid_gap": {"about": "The guest comes from its element at 0 K, and any atom that it replaces returns to its own, so no compound limits their chemical potentials. The Fermi level is in the middle of HSE06's gap, and each method has its own lowest charge there. The elements have r²SCAN's structures and magnetic orders in each method, but for weak moments and moves worth under 0.05 eV, and any change that r²SCAN found in a larger supercell is added in each. Unless it's noted otherwise, the r²SCAN and rev-vdW-DF2 values are VASP's, shifted by our DFT code's difference from it on single points in r²SCAN. The HSE06 value comes from the same code and supercells as its levels, with no dispersion forces. The rev-vdW-DF2 value comes from single points in VASP on r²SCAN's structures and spins, at each charge within 0.5 eV of the lowest in r²SCAN. HSE06's and rev-vdW-DF2's formation energies haven't been checked against measurements.", "r²SCAN": {"program": "VASP, shifted towards our DFT code", "charge": 0, "energy_eV": 5.98}, "HSE06": {"program": "our DFT code", "charge": 0, "energy_eV": 5.95, "by_charge_with_fermi_level_at_valence_band_top_eV": {"+2": 1.96, "+1": 3.57, "0": 5.95, "−1": 9.01, "−3": 17.44}}, "rev-vdW-DF2": {"program": "VASP, shifted towards our DFT code", "charge": 0, "energy_eV": 5.45}, "agreement": {"on_the_sign": "they agree", "spread_eV": 0.53, "spread_as_percent_of_the_mean_size": 9}}, "explaining_quantities": {"about": "These are for the first supercell, and the charges that came out stable, except those whose energy is only an estimate. Each functional relaxes from the last one's structure, and stops once it's predicted to gain under 8 meV more (16 in r²SCAN, after its first step), so distances may be a few hundredths of an Å off its own minimum, or still the last one's. One k-point can split bonds that should be equal, by as much as 6% for a soft centre in a narrow gap, and so a splitting of that size doesn't show a real distortion. A guest's move off its site may be false too. Orbitals are Kohn–Sham ones at the supercell's one k-point, which misses the band edges, and count from that functional's own valence-band top with no correction for the cell's charge, so they aren't transition levels. The nearest atoms needn't all be bonded.", "host_band_edges_on_r²SCAN's_structure_with_the_mean_potentials_aligned": {"r²SCAN": {"valence_band_top_eV": 0.0, "conduction_band_bottom_eV": 4.98}, "HSE06": {"valence_band_top_eV": -0.69, "conduction_band_bottom_eV": 5.08}}, "host_static_permittivity_in_r²SCAN_principal_values": [7.8, 7.8, 7.8], "r²SCAN": {"moments_and_shares": "within VASP's atomic spheres", "by_charge": {"+2": {"nearest_atoms_Å": {"N": [1.94, 1.94, 2.59], "Si": [2.5]}, "largest_move_of_a_host_atom_Å": 0.19, "the_cell's_moment_μB": 1, "moment_on_the_guest_μB": 0.37, "highest_filled_orbital": {"eV": 0.2, "percent_on_the_guest": 47}, "lowest_empty_orbital": {"eV": 1.83, "percent_on_the_guest": 62}}, "+1": {"nearest_atoms_Å": {"N": [1.89, 2.68], "Si": [2.56, 2.66]}, "largest_move_of_a_host_atom_Å": 0.16, "the_cell's_moment_μB": 2, "moment_on_the_guest_μB": 0.74, "highest_filled_orbital": {"eV": 1.02, "percent_on_the_guest": 50}, "lowest_empty_orbital": {"eV": 2.37, "percent_on_the_guest": 67}}, "0": {"nearest_atoms_Å": {"N": [1.91, 2.65], "Si": [2.31, 2.61]}, "largest_move_of_a_host_atom_Å": 0.24, "the_cell's_moment_μB": 1, "moment_on_the_guest_μB": 0.37, "highest_filled_orbital": {"eV": 1.48, "percent_on_the_guest": 46}, "lowest_empty_orbital": {"eV": 2.67, "percent_on_the_guest": 65}}, "-1": {"nearest_atoms_Å": {"N": [2.0], "Si": [2.25, 2.58, 2.61]}, "largest_move_of_a_host_atom_Å": 0.39, "the_cell's_moment_μB": 0, "highest_filled_orbital": {"eV": 2.05, "percent_on_the_guest": 63}, "lowest_empty_orbital": {"eV": 4.6, "percent_on_the_guest": 40}}, "-3": {"nearest_atoms_Å": {"Si": [2.27, 2.27, 2.27, 2.46], "N": [2.57, 2.73, 2.74]}, "largest_move_of_a_host_atom_Å": 0.9, "the_cell's_moment_μB": 0, "highest_filled_orbital": {"eV": 1.56, "percent_on_the_guest": 38}, "lowest_empty_orbital": {"eV": 4.64, "percent_on_the_guest": 13}}}}, "HSE06": {"moments_and_shares": "Hirshfeld's and Voronoi's, in our DFT code", "by_charge": {"+2": {"nearest_atoms_Å": {"N": [1.91, 1.91, 2.58], "Si": [2.51]}, "largest_move_of_a_host_atom_Å": 0.22, "the_cell's_moment_μB": 1, "moment_on_the_guest_μB": 0.58, "highest_filled_orbital": {"eV": 0.42, "percent_on_the_guest": 48}, "lowest_empty_orbital": {"eV": 2.7, "percent_on_the_guest": 56}}, "+1": {"nearest_atoms_Å": {"N": [1.88, 2.67], "Si": [2.57, 2.67]}, "largest_move_of_a_host_atom_Å": 0.18, "the_cell's_moment_μB": 2, "moment_on_the_guest_μB": 1.16, "highest_filled_orbital": {"eV": 1.23, "percent_on_the_guest": 46}, "lowest_empty_orbital": {"eV": 3.28, "percent_on_the_guest": 62}}, "0": {"nearest_atoms_Å": {"N": [1.9, 2.65], "Si": [2.31, 2.62]}, "largest_move_of_a_host_atom_Å": 0.24, "the_cell's_moment_μB": 1, "moment_on_the_guest_μB": 0.63, "highest_filled_orbital": {"eV": 1.62, "percent_on_the_guest": 42}, "lowest_empty_orbital": {"eV": 3.46, "percent_on_the_guest": 60}}, "-1": {"nearest_atoms_Å": {"N": [1.99], "Si": [2.25, 2.61, 2.62]}, "largest_move_of_a_host_atom_Å": 0.39, "the_cell's_moment_μB": 0, "highest_filled_orbital": {"eV": 2.24, "percent_on_the_guest": 59}, "lowest_empty_orbital": {"eV": 5.56, "percent_on_the_guest": 33}}, "-3": {"nearest_atoms_Å": {"Si": [2.27, 2.27, 2.27, 2.48], "N": [2.59, 2.73, 2.75]}, "largest_move_of_a_host_atom_Å": 0.91, "the_cell's_moment_μB": 0, "highest_filled_orbital": {"eV": 1.65, "percent_on_the_guest": 38}, "lowest_empty_orbital": {"eV": 5.4, "percent_on_the_guest": 15}}}}, "DD-RSH-CAM": {"moments_and_shares": "Hirshfeld's and Voronoi's, in our DFT code", "by_charge": {"+3": {"nearest_atoms_Å": {"N": [1.79, 1.86, 2.27], "Si": [2.51]}, "largest_move_of_a_host_atom_Å": 0.32, "the_cell's_moment_μB": 0, "highest_filled_orbital": {"eV": -0.46, "percent_on_the_guest": 0}, "lowest_empty_orbital": {"eV": 2.77, "percent_on_the_guest": 51}}, "+2": {"nearest_atoms_Å": {"N": [1.87, 1.87], "Si": [2.47, 2.59]}, "largest_move_of_a_host_atom_Å": 0.23, "the_cell's_moment_μB": 1, "moment_on_the_guest_μB": 0.58, "highest_filled_orbital": {"eV": 0.51, "percent_on_the_guest": 49}, "lowest_empty_orbital": {"eV": 3.84, "percent_on_the_guest": 56}}, "+1": {"nearest_atoms_Å": {"N": [1.86, 2.67], "Si": [2.57, 2.67]}, "largest_move_of_a_host_atom_Å": 0.18, "the_cell's_moment_μB": 2, "moment_on_the_guest_μB": 1.17, "highest_filled_orbital": {"eV": 1.33, "percent_on_the_guest": 47}, "lowest_empty_orbital": {"eV": 4.43, "percent_on_the_guest": 61}}, "0": {"nearest_atoms_Å": {"N": [1.89, 2.65], "Si": [2.3, 2.62]}, "largest_move_of_a_host_atom_Å": 0.24, "the_cell's_moment_μB": 1, "moment_on_the_guest_μB": 0.64, "highest_filled_orbital": {"eV": 1.83, "percent_on_the_guest": 43}, "lowest_empty_orbital": {"eV": 4.63, "percent_on_the_guest": 59}}, "-1": {"nearest_atoms_Å": {"N": [1.98, 2.62], "Si": [2.25, 2.62]}, "largest_move_of_a_host_atom_Å": 0.38, "the_cell's_moment_μB": 0, "highest_filled_orbital": {"eV": 2.51, "percent_on_the_guest": 60}, "lowest_empty_orbital": {"eV": 6.76, "percent_on_the_guest": 30}}, "-3": {"nearest_atoms_Å": {"Si": [2.27, 2.27, 2.27, 2.49], "N": [2.57, 2.72, 2.74]}, "largest_move_of_a_host_atom_Å": 0.91, "the_cell's_moment_μB": 0, "highest_filled_orbital": {"eV": 1.87, "percent_on_the_guest": 39}, "lowest_empty_orbital": {"eV": 6.54, "percent_on_the_guest": 15}}}}}, "structure": {"host": {"relaxed_in": "r²SCAN", "relaxed_by": "our DFT code", "cell": {"a": 7.606, "c": 2.906}, "sites": [["Si", "6h", 0.1754, 0.406, 0.25], ["N", "2c", "1/3", "2/3", 0.25], ["N", "6h", 0.3303, 0.2991, 0.25]], "starting_structure": "a measured one from the Crystallography Open Database"}, "defect_in_r²SCAN": {"supercell_vectors_Å": [[3.803, -6.587, 5.812], [-7.606, 0.0, 5.812], [-3.803, -6.587, -5.812]], "the_16_nearest_atoms_from_the_guest_by_charge_Å": {"+2": [["N", -1.78, 0.36, -0.67], ["N", -0.82, -1.64, 0.64], ["Si", -1.84, -1.48, -0.83], ["N", -0.61, 2.42, 0.7], ["Si", -2.04, 1.42, 0.79], ["N", 1.51, -2.03, -0.75], ["Si", 0.77, -2.59, 0.71], ["N", 1.81, 2.17, -0.73], ["N", 2.84, -0.02, 0.7], ["N", -1.97, 0.41, 2.18], ["N", -0.93, -1.82, -2.22], ["Si", 0.24, 2.93, -0.75], ["Si", -1.77, -1.3, 2.2], ["Si", 2.92, -0.97, -0.75], ["Si", -1.93, 1.36, -2.22], ["Si", 2.68, 1.72, 0.71]], "+1": [["N", -0.83, 1.7, 0.0], ["Si", -2.44, 0.78, 0.0], ["Si", 2.37, 1.21, 0.0], ["N", 2.63, -0.53, 0.0], ["N", -1.3, -2.39, 0.0], ["N", 1.54, 1.7, -1.46], ["N", 1.54, 1.7, 1.46], ["N", -2.36, -0.15, 1.45], ["N", -2.36, -0.15, -1.46], ["Si", -0.06, 2.38, 1.51], ["Si", -0.06, 2.38, -1.51], ["Si", 0.33, -3.05, 0.0], ["N", 1.14, -2.5, -1.44], ["N", 1.14, -2.5, 1.44], ["Si", -2.13, -1.89, 1.45], ["Si", -2.13, -1.89, -1.46]], "0": [["N", -0.95, 1.65, 0.06], ["Si", 2.05, 1.05, 0.08], ["Si", -2.52, 0.69, 0.05], ["N", 1.41, 1.71, -1.46], ["N", 2.58, -0.66, 0.06], ["Si", -0.2, 2.32, -1.47], ["N", 1.44, 1.76, 1.6], ["Si", -0.19, 2.31, 1.58], ["N", -1.47, -2.5, 0.06], ["N", -2.48, -0.24, 1.51], ["N", -2.55, -0.23, -1.41], ["N", 1.01, -2.59, -1.37], ["Si", 0.18, -3.11, 0.06], ["N", 1.0, -2.58, 1.5], ["Si", 2.44, -1.59, -1.39], ["Si", 2.44, -1.58, 1.51]], "-1": [["N", -1.03, 1.7, -0.17], ["Si", 1.99, 1.03, -0.15], ["Si", -0.19, 2.2, 1.34], ["Si", -2.52, 0.67, -0.16], ["N", 2.55, -0.68, -0.15], ["N", 1.51, 1.86, 1.39], ["Si", -0.22, 2.26, -1.67], ["N", 1.42, 1.76, -1.7], ["N", -2.59, -0.26, 1.3], ["N", -1.48, -2.53, -0.15], ["N", -2.56, -0.25, -1.62], ["N", 1.0, -2.64, 1.29], ["Si", 0.16, -3.13, -0.15], ["Si", 2.41, -1.6, 1.3], ["N", 1.0, -2.64, -1.59], ["Si", -2.28, -1.98, 1.29]], "-3": [["Si", -1.65, 0.83, 1.32], ["Si", -1.64, 0.85, -1.33], ["Si", -1.5, -1.71, 0.0], ["Si", 0.44, 2.43, -0.01], ["N", -2.56, -0.24, -0.01], ["N", -0.45, 2.22, 1.52], ["N", -0.44, 2.23, -1.53], ["N", -0.74, -2.38, -1.5], ["N", -0.76, -2.38, 1.49], ["N", 2.16, 1.95, -0.01], ["N", 1.72, -2.45, 0.0], ["N", -1.63, -0.02, -2.89], ["N", -1.68, -0.05, 2.89], ["Si", 0.88, -2.92, 1.45], ["Si", 3.09, -1.36, -0.01], ["Si", 0.88, -2.94, -1.46]]}}}, "notes": {"on all the methods": ["Charges from +3 to −3 were calculated, in a supercell of 84 atoms whose images lie 9.6 Å apart. There, at one mean-value k-point, away from Γ, VASP relaxed 130 defect structures with PBEsol, and then, with r²SCAN, the best at each charge that the defect held. A relaxation stops, often at its first step in the second functional, once it is predicted to gain under 4 meV more in the first or 8 meV in the second (16 after its first step), and that gain is counted. One that runs out of steps may have up to 50 meV left. The size correction (after Kumagai and Oba) uses a static permittivity of 7.7 to 7.8 by axis. Of the structures in PBEsol, 84 began from random places, at charges of +3, +2, +1, 0, −1, −2 and −3. Where PBEsol left other forms near the best there, the lowest few were relaxed in r²SCAN too. Last, nine in PBEsol began from the best structure of a nearby charge. That stage, with its finds carried to nearby charges, lowered the first supercell's own state by 0.31 eV at +3, 0.31 eV at +2 and 0.30 eV at −3. Since the first supercell's size can decide between close structures, one more of them, at a charge of +2, was relaxed in r²SCAN in a larger one too. No clearly lower state came of that.", "Only its likeliest places and some random ones were calculated, so a lower one may have been missed.", "A guest that takes a host atom's site, and leaves that atom between the others, can count as this defect too, but the search often misses such forms. The values aren't compared with those of the two as separate defects, which may cost less.", "Only the nearest neighbours are listed, so longer bonds may be left out.", "Every value leaves out spin–orbit coupling, which in r²SCAN hardly changes the host's gap.", "The host was relaxed with its symmetry kept. On a coarser k-mesh that both codes took, VASP's gap with the supercell's PAW files differs from our DFT code's in HSE06 by −0.003 eV (−0.1%), and in DD-RSH-CAM by +0.005 eV (+0.1%).", "DD-RSH-CAM's share of exact exchange comes from the electronic permittivity in r²SCAN, and wasn't made self-consistent. Fitted to the screening in the random-phase approximation on r²SCAN's bands, its inverse range is 1.46 Å⁻¹.", "The search can still miss a lower structure. In 91 settled defects of a random sample, twelve further random starting structures at each charge that they held lowered the least energy at some Fermi level by over 0.1 eV in 11, in r²SCAN's first supercell. The median of those falls was 0.4 eV (17% of the gap), and the largest 1.9 eV. Counting unstable charges too, 27 of 424 states fell by over 0.1 eV. This record's values include no such further random structures.", "At a charge of +3, +2 and −3, the stage with random starts replaced the search's earlier state, for a gain of under 0.5 eV. That earlier state may not have gone on to any larger supercell or hybrid, where it could be the lower. ", "To scale any error here, 0.1 eV is 1.7% of this crystal's gap in HSE06. The tests and other runs of ours that the methods' notes cite mostly used earlier builds of the programs."], "on r²SCAN": ["Aligned by the mean electrostatic potential, HSE06's valence-band top lies 0.69 eV below r²SCAN's, and its conduction-band bottom 0.10 eV above r²SCAN's, whose gap is 4.98 eV with the supercell's settings. Unless it is said below, a deep level stays put while those edges move, so its depth changes by that edge's shift.", "With r²SCAN, VASP also relaxed the states that are stable or nearly so in a larger supercell, of 168 atoms whose images lie 13.2 Å apart, and corrected them likewise. That changed their energies by +0.04 eV at +3, +0.04 eV at +2, +0.01 eV at +1, +0.02 eV at 0, +0.02 eV at −1, +0.05 eV at −2 and +0.23 eV at −3. The results include those changes, while the structures and the relaxation that follows a capture are the first cell's. Any other charge takes the change of the nearest one that was repeated. Counting from the valence-band top, the first cell alone gave (+2/+1) at 1.63 eV; (+1/0) at 2.47 eV; (0/−1) at 3.21 eV; (−1/−3) at 4.16 eV. A still larger cell might move (−1/−3) by up to as much again, either way.", "The level (−1/−3) takes more than one electron at once (negative U), and there the charge −2 lies 0.10 eV higher.", "At a charge of −3, it has 4 Si at 2.27 to 2.46 Å and 3 N at 2.57 to 2.74 Å, and one N atom has moved 0.9 Å away from it. At a charge of −1, it has 1 N at 2.00 Å and 1 Si at 2.25 Å. At a charge of 0, with one unpaired electron and 68% of the atoms' spin on one P, it has 1 N at 1.91 Å and 1 Si at 2.31 Å. At a charge of +1, with two unpaired electrons and 64% of the atoms' spin on one P, it has 1 N at 1.89 Å. At a charge of +2, with one unpaired electron and 64% of the atoms' spin on one P, it has 2 N at 1.94 Å.", "At a charge of −1 the defect can capture a hole from the valence-band top, which frees 3.21 eV. The atoms then move, by 1.4 amu^½ Å in mass-weighted distance, and give 0.78 eV to phonons, so the emission peaks at 2.43 eV. Of that relaxation, 0.24 eV is the correction for the cell's size, mostly for the ions' polarisation beyond it. The motion and its forces are only those within the cell. By the forces that set off that motion, the phonons' mean energy is 74 meV, and so the Huang–Rhys factor is 11. That makes the band 0.56 eV wide at half its height in the cold, and 0.60 eV at 300 K. The two states' parabolas cross 1.9 eV up, which is the classical barrier to capture without light. Any error in HSE06's gap passes into these energies. Stiff modes rule the phonons' mean energy, so the Huang–Rhys factor is a lower bound. The hole is taken from its band's edge, though by this method it first traps itself in this crystal, by 0.16 eV, which would lower the zero-phonon line by as much. In our tests of an earlier version of this method in GaN, emission peaks were 0.15 to 0.9 eV too low, or 4 to 26% of its gap.", "The search stops at a charge of −3, though the defect may have room for more electrons. So a level may be missing, and the formation energy too high where the Fermi level is high.", "The size correction reaches 2.9 eV in the first supercell, so the energy at a charge of +3 is less sure. HSE06 often makes so wide a gap too narrow, by a few tenths of an eV or, in the widest, by over 2 eV, so levels may lie further from one edge or both than is given, and one just inside the true gap may be missed. The edges' error also passes into the formation energies of charged states, and of those with a shallow or localised carrier.", "The chemical potentials rest on energies at 0 K in r²SCAN, by our DFT code, of the elements, the host and any competing phases, each relaxed within its symmetry and searched for lower magnetic states in small cells. Those phases were picked from lists of known and predicted crystals by earlier calculations and learned potentials' estimates, so one may have been missed. Unmeasured cells that seem to be only the host with a little of the guest weren't counted."], "on HSE06": ["Our DFT code then relaxed the perfect cell and seven of the defect's structures in HSE06, on the same lattice. The perfect cell's atoms hardly moved. The valence-band top and the gap of 5.77 eV are HSE06's by our DFT code for the crystal's own cell, whose atoms were relaxed likewise, but on a k-mesh and with its symmetry kept. That hardly changed the gap.", "At each structure's end our DFT code searched for a lower electronic state, with the net spin free. The atoms were held in that search, so it can miss a state that is lower only once they have moved. For the states that count it found none more than 0.03 eV lower.", "With r²SCAN, VASP also relaxed the states that are stable or nearly so in a larger supercell, of 168 atoms whose images lie 13.2 Å apart, and corrected them likewise. That changed their energies by +0.04 eV at +3, +0.04 eV at +2, +0.01 eV at +1, +0.02 eV at 0, +0.02 eV at −1, +0.05 eV at −2 and +0.23 eV at −3. HSE06 wasn't run in that cell, and its energies at those charges are given the same changes. A still larger cell might move a level by up to as much again, either way. Any other charge takes the change of the nearest one that was repeated.", "As the Fermi level rises through the gap, the defect's charge goes from +2 to +1, then 0, then −1, then −3. (+2/+1) lies 1.60 eV above the valence-band top and 4.16 eV below the conduction-band bottom. (+1/0) lies 2.38 eV above the valence-band top and 3.39 eV below the conduction-band bottom. (0/−1) lies 3.06 eV above the valence-band top and 2.71 eV below the conduction-band bottom. (−1/−3) lies 4.22 eV above the valence-band top and 1.55 eV below the conduction-band bottom. It takes more than one electron at once (negative U), and there the charge −2 lies 0.20 eV higher.", "Counting from the valence-band top, the study from r²SCAN's energies, in the same gap, has (+2/+1) at 1.60 eV; (+1/0) at 2.49 eV; (0/−1) at 3.21 eV; (−1/−3) at 4.27 eV.", "At a charge of −3, it has 4 Si at 2.27 to 2.48 Å and 3 N at 2.59 to 2.75 Å, and one N atom has moved 0.9 Å away from it. At a charge of −1, it has 1 N at 1.99 Å and 1 Si at 2.25 Å. At a charge of 0, with one unpaired electron and 63% of the atoms' spin on one P, it has 1 N at 1.90 Å and 1 Si at 2.31 Å. At a charge of +1, with two unpaired electrons and 58% of the atoms' spin on one P, it has 1 N at 1.88 Å. At a charge of +2, with one unpaired electron and 58% of the atoms' spin on one P, it has 2 N at 1.91 Å.", "The defect's own relaxation in HSE06 gained 0.06 eV at +3, 0.02 eV at +2, 0.01 eV at +1, 0.01 eV at 0, 0.02 eV at −1, 0.01 eV at −2 and 0.02 eV at −3.", "At a charge of −1 the defect can capture a hole from the valence-band top, which frees 3.06 eV. The atoms then move, by 1.3 amu^½ Å in mass-weighted distance, and give 0.80 eV to phonons, so the emission peaks at 2.27 eV. Of that relaxation, 0.24 eV is the correction for the cell's size, mostly for the ions' polarisation beyond it. The motion and its forces are only those within the cell. By the forces that set off that motion, the phonons' mean energy is 78 meV, and so the Huang–Rhys factor is 10. That makes the band 0.59 eV wide at half its height in the cold, and 0.62 eV at 300 K. The two states' parabolas cross 1.6 eV up, which is the classical barrier to capture without light. Any error in HSE06's gap passes into these energies. Stiff modes rule the phonons' mean energy, so the Huang–Rhys factor is a lower bound. This hybrid's light, as it's calculated here, wasn't checked against measurement.", "The search stops at a charge of −3, though the defect may have room for more electrons. So a level may be missing where the Fermi level is high.", "HSE06 often makes so wide a gap too narrow, by a few tenths of an eV or, in the widest, by over 2 eV, so levels may lie further from one edge or both than is given, and one just inside the true gap may be missed."], "on DD-RSH-CAM": ["Our DFT code then relaxed the perfect cell and seven of the defect's structures in DD-RSH-CAM, on the same lattice. The perfect cell's atoms moved by up to 0.01 Å, which gained 0.00 eV, and the defect's structures were given the same moves beforehand. The valence-band top and the gap of 6.87 eV are DD-RSH-CAM's by our DFT code for the crystal's own cell, whose atoms were relaxed likewise, but on a k-mesh and with its symmetry kept. That hardly changed the gap. DD-RSH-CAM's share of exact exchange falls from 100% at short range to 25% at long range, which is the inverse of the crystal's electronic permittivity, and is half way between at 0.3 Å.", "At each structure's end our DFT code searched for a lower electronic state, with the net spin free. The atoms were held in that search, so it can miss a state that is lower only once they have moved. For the states that count it found none more than 0.03 eV lower.", "With r²SCAN, VASP also relaxed the states that are stable or nearly so in a larger supercell, of 168 atoms whose images lie 13.2 Å apart, and corrected them likewise. That changed their energies by +0.04 eV at +3, +0.04 eV at +2, +0.01 eV at +1, +0.02 eV at 0, +0.02 eV at −1, +0.05 eV at −2 and +0.23 eV at −3. DD-RSH-CAM wasn't run in that cell, and its energies at those charges are given the same changes. A still larger cell might move a level by up to as much again, either way. Any other charge takes the change of the nearest one that was repeated.", "As the Fermi level rises through the gap, the defect's charge goes from +3 to +2, then +1, then 0, then −1, then −3. (+3/+2) lies 0.42 eV above the valence-band top and 6.45 eV below the conduction-band bottom. (+2/+1) lies 2.24 eV above the valence-band top and 4.63 eV below the conduction-band bottom. (+1/0) lies 3.07 eV above the valence-band top and 3.80 eV below the conduction-band bottom. (0/−1) lies 3.78 eV above the valence-band top and 3.10 eV below the conduction-band bottom. (−1/−3) lies 4.97 eV above the valence-band top and 1.90 eV below the conduction-band bottom. It takes more than one electron at once (negative U), and there the charge −2 lies 0.19 eV higher.", "Counting from the valence-band top, the study from r²SCAN's energies, in HSE06's gap of 5.8 eV, has (+2/+1) at 1.60 eV; (+1/0) at 2.49 eV; (0/−1) at 3.21 eV; (−1/−3) at 4.27 eV. That puts (+2/+1) 4.17 eV, (+1/0) 3.28 eV, (0/−1) 2.56 eV and (−1/−3) 1.50 eV below HSE06's conduction-band bottom.", "At a charge of −3, it has 4 Si at 2.27 to 2.49 Å and 3 N at 2.57 to 2.74 Å, and one N atom has moved 0.9 Å away from it. At a charge of −1, it has 1 N at 1.98 Å and 1 Si at 2.25 Å. At a charge of 0, with one unpaired electron and 64% of the atoms' spin on one P, it has 1 N at 1.89 Å. At a charge of +1, with two unpaired electrons and 59% of the atoms' spin on one P, it has 1 N at 1.86 Å. At a charge of +2, with one unpaired electron and 59% of the atoms' spin on one P, it has 2 N at 1.87 Å.", "The defect's own relaxation in DD-RSH-CAM gained 0.11 eV at +3, 0.04 eV at +2, 0.01 eV at +1, 0.01 eV at 0, 0.02 eV at −1, 0.01 eV at −2 and 0.03 eV at −3.", "At a charge of −1 the defect can capture a hole from the valence-band top, which frees 3.78 eV. The atoms then move, by 1.2 amu^½ Å in mass-weighted distance, and give 0.79 eV to phonons, so the emission peaks at 2.98 eV. Of that relaxation, 0.25 eV is the correction for the cell's size, mostly for the ions' polarisation beyond it. The motion and its forces are only those within the cell. By the forces that set off that motion, the phonons' mean energy is 81 meV, and so the Huang–Rhys factor is 9.8. That makes the band 0.59 eV wide at half its height in the cold, and 0.62 eV at 300 K. The two states' parabolas cross 2.8 eV up, which is the classical barrier to capture without light. Any error in DD-RSH-CAM's gap passes into these energies. Stiff modes rule the phonons' mean energy, so the Huang–Rhys factor is a lower bound. This hybrid's light, as it's calculated here, wasn't checked against measurement.", "The search stops at a charge of +3, though the defect may have more electrons to lose. So a level may be missing where the Fermi level is low. The search stops at a charge of −3, though the defect may have room for more electrons. So a level may be missing where the Fermi level is high.", "In the study in r²SCAN, the last hole at a charge of +3 is bound hardly more deeply, if at all, than one that traps itself in the perfect crystal, which gains 0.16 eV with its self-interaction avoided. So it may belong or pass to the host, and that charge may not be stable."]}, "run_times": ["HSE06 single point, with a search for lower states, in our DFT code (84 atoms): 217 s on 8 vCPUs (AMD EPYC).", "HSE06 relaxation, with a search for lower states, in our DFT code, 2 runs (84 to 85 atoms): 79 to 939 s each on 8 vCPUs (AMD EPYC, Intel Xeon).", "HSE06 band edges of the host in our DFT code (14 atoms): 9 s on 16 vCPUs (AMD EPYC).", "HSE06 relaxation of the host's own cell in our DFT code (14 atoms): 15 s on 8 vCPUs (AMD EPYC).", "HSE06 band edges of the host in our DFT code (14 atoms): 36 s on 8 vCPUs (Intel Xeon).", "HSE06 relaxation, with a search for lower states, in our DFT code (85 atoms): 15 s on one H100.", "HSE06 relaxation, with a search for lower states, in our DFT code, 6 runs (85 atoms): 12 to 29 s each on one H200.", "DD-RSH-CAM single point, with a search for lower states, in our DFT code (84 atoms): 264 s on 8 vCPUs (AMD EPYC).", "DD-RSH-CAM relaxation, with a search for lower states, in our DFT code, 2 runs (84 to 85 atoms): 142 to 1,538 s each on 8 vCPUs (AMD EPYC, Intel Xeon).", "DD-RSH-CAM band edges of the host in our DFT code (14 atoms): 12 s on 16 vCPUs (AMD EPYC).", "DD-RSH-CAM relaxation of the host's own cell in our DFT code (14 atoms): 55 s on 8 vCPUs (Intel Xeon).", "DD-RSH-CAM band edges of the host in our DFT code (14 atoms): 49 s on 8 vCPUs (Intel Xeon).", "DD-RSH-CAM relaxation, with a search for lower states, in our DFT code, 3 runs (85 atoms): 27 to 30 s each on one H200.", "DD-RSH-CAM relaxation, with a search for lower states, in our DFT code, 4 runs (85 atoms): 21 to 38 s each on one H100.", "HSE06 single point, with a search for lower states, in our DFT code (85 atoms): 13 s on one H100.", "DD-RSH-CAM single point, with a search for lower states, in our DFT code (85 atoms): 19 s on one H200.", "HSE06 single point of a reference in our DFT code (4 atoms): 54 s on 8 vCPUs (Intel Xeon).", "r²SCAN single point, with a search for lower states, in our DFT code, 6 runs (84 to 85 atoms): 31 to 144 s each on 8 vCPUs (AMD EPYC, Intel Xeon).", "r²SCAN single point of a reference in our DFT code (4 atoms): 4 s on 8 vCPUs (AMD EPYC).", "G₀W₀ of the host in our DFT code (14 atoms): 8 s on 16 vCPUs (AMD EPYC).", "G₀W₀ of a doped supercell in our DFT code, 2 runs (85 atoms): 36 to 77 s each on 16 vCPUs (AMD EPYC)."]}